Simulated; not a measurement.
{"formula": "Y3Pd12Bi", "space_group": "P4/mmm", "property": "electric field gradients and quadrupole couplings", "method": {"name": "r²SCAN", "program": "our DFT code", "known_error": "In our tests on 74 crystals, 83 quadrupole couplings of various elements lay typically 10% from the measured ones, and within 25% four times in five, though small ones can be far off."}, "notes": ["The gradients are for atoms at rest. Vzz is the tensor's principal value of largest size. A coupling is the size of eQVzz/h, for the isotope's tabulated quadrupole moment Q (Stone, IAEA, INDC(NDS)-0833, 2021, and for Bi arXiv:2503.19488). A site's number counts its element's sites in the structure's order. The gradients are calculated with harder PAW data than usual, which can change the gradients at elements other than Bi by about a tenth.", "Spin–orbit coupling is left out, which can move the gradients at and beside Bi. In our tests it moved some heavy elements' by next to nothing, and Bi's in Bi₂Se₃ by over half."], "caution": "Some of these results are doubtful; see the notes after them.", "structure": {"cell": {"a": 4.099, "c": 16.347}, "sites": [["Y", "1a", 0, 0, 0], ["Y", "2g", 0, 0, 0.2478], ["Pd", "1c", 0.5, 0.5, 0], ["Pd", "1d", 0.5, 0.5, 0.5], ["Pd", "2h", 0.5, 0.5, 0.253], ["Pd", "4i", 0, 0.5, 0.1252], ["Pd", "4i", 0, 0.5, 0.3761], ["Bi", "1b", 0, 0, 0.5]], "relaxed_in": "r²SCAN", "starting_structure": "a calculated one from the Alexandria database"}, "values": {"sites": {"Y1": {"Vzz_1e21_V_per_m2": 0.4, "asymmetry": 0.0}, "Y2": {"Vzz_1e21_V_per_m2": 0.44, "asymmetry": 0.0}, "Pd1": {"Vzz_1e21_V_per_m2": -10.1, "asymmetry": 0.0, "isotope": "105Pd", "quadrupole_coupling_size_MHz": 161, "highest_NQR_line_MHz": 48.4}, "Pd2": {"Vzz_1e21_V_per_m2": -9.41, "asymmetry": 0.0, "isotope": "105Pd", "quadrupole_coupling_size_MHz": 150, "highest_NQR_line_MHz": 45.0}, "Pd3": {"Vzz_1e21_V_per_m2": -10.0, "asymmetry": 0.0, "isotope": "105Pd", "quadrupole_coupling_size_MHz": 160, "highest_NQR_line_MHz": 47.9}, "Pd4": {"Vzz_1e21_V_per_m2": -10.6, "asymmetry": 0.01, "isotope": "105Pd", "quadrupole_coupling_size_MHz": 169, "highest_NQR_line_MHz": 50.7}, "Pd5": {"Vzz_1e21_V_per_m2": -9.41, "asymmetry": 0.05, "isotope": "105Pd", "quadrupole_coupling_size_MHz": 150, "highest_NQR_line_MHz": 45.0}, "Bi": {"Vzz_1e21_V_per_m2": 3.26, "asymmetry": 0.0, "Vzz_axis": "along c", "isotope": "209Bi", "quadrupole_coupling_size_MHz": 33.3, "highest_NQR_line_MHz": 5.54}}}, "ground_state": {"method": "r²SCAN", "program": "our DFT code", "energy_above_hull_meV_per_atom": 1, "magnetic_order": "none"}, "notes_on_the_results": {"notes": ["At Bi, a coarser mesh of k-points changes the gradient by 10%.", "By Löwdin's projections, Bi's p orbital along the axis of Vzz holds 0.98 electrons, and the two across it 1.00 each on average. These counts move charge from anions to cations, so they compare only between sites with like neighbours, and to about 0.03 electron. In our tests an imbalance of under 0.2 electron followed the gradient poorly.", "The gradient at Pd1, Pd2, Pd3, Pd4 and Pd5 is what is left of large parts that cancel. In our repeats of gradients over 0.3 × 10²¹ V/m² that passed our other checks, our DFT code's and VASP's sizes differed by over a quarter at 3 of 36 sites of Pd and 12 of 55 of Pt.", "At Y1, Y2, Pd1, Pd2, Pd3, Pd4 and Pd5, a coarser mesh of k-points may change the gradient by up to a quarter, or by 0.04 × 10²¹ V/m² where it is small."]}, "run_times": {"this_property": ["Our DFT code, r²SCAN single point with electric field gradients (16 atoms, 676 k-points, 800 eV cutoff): 44 s on 16 vCPUs (AMD EPYC).", "Our DFT code, r²SCAN single point with electric field gradients (16 atoms, 324 k-points, 800 eV cutoff): 99 s on 4 vCPUs (AMD EPYC).", "Our DFT code, r²SCAN single point (16 atoms, 768 k-points): 27 s on 16 vCPUs (AMD EPYC).", "Together these used 26 vCPU-minutes."]}}